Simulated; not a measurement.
{"formula": "La8P3OSe4", "space_group": "R-3m", "property": "plasma frequency and Fermi velocity", "method": {"name": "r²SCAN+rVV10", "program": "The DFT code and BoltzTraP2 26.3.1", "known_error": "In our tests on 28 metals, its plasma frequencies missed the measured ones by 13% in the median and were mostly too high, most of all in the magnets Fe and FeSn, at 1.7 and 2.6 times the measured."}, "notes": ["BoltzTraP2 interpolated the bands from 8672 irreducible k-points. The sums over the Fermi surface are at 300 K, without spin–orbit coupling. The plasma frequency is Drude's, unscreened. All electrons are taken to have one mean free path λ, which isn't calculated. Correlations that make electrons heavier are left out."], "structure": {"cell": {"a": 8.362, "c": 21.004}, "sites": [["La", "6c", 0, 0, 0.2449], ["La", "18h", 0.1603, 0.8397, 0.5746], ["P", "9d", 0.5, 0, 0.5], ["O", "3b", 0, 0, 0.5], ["Se", "3a", 0, 0, 0], ["Se", "9e", 0.5, 0, 0]], "relaxed_in": "r²SCAN+rVV10", "starting_structure": "a calculated one from the Alexandria database"}, "values": {"plasma_frequency_eV": 3.03, "rms_fermi_velocity_1e5_m_per_s": 4.77, "resistivity_times_mean_free_path_1e-16_ohm_m2": 27.6, "lowest_plasma_frequency_eV": 2.65, "highest_plasma_frequency_eV": 3.2, "resistivity_times_mean_free_path_along_best_axis_1e-16_ohm_m2": 25.3, "resistivity_times_mean_free_path_along_worst_axis_1e-16_ohm_m2": 33.8}, "ground_state": {"method": "r²SCAN+rVV10", "program": "dft", "energy_above_hull_meV_per_atom": 72, "magnetic_order": "none"}, "notes_on_the_results": {"notes": ["The plasma frequency is 3.20 eV in the ab plane and 2.65 along c, with a root mean square of 3.03. On their own k-mesh, these sums have 0.41 states per eV and atom at the Fermi level.", "The resistivity times λ is 25.3 × 10⁻¹⁶ Ω m² in the ab plane and 33.8 along c, with a harmonic mean of 27.6."]}, "run_times": {"this_property": ["r²SCAN+rVV10 single point with band energies, 21 runs (16 atoms, 5×5×5 k-mesh): from 34 s (bands at 32 k-points) to 4.7 min (bands at 1,239 k-points) on 16 vCPUs, summing to 42 min.", "BoltzTraP2, band interpolation and Boltzmann transport, 6 runs (16 atoms, 6 bands): from 3 s (32 irreducible k-points) to 66 s (3,009 irreducible k-points) on 4 vCPUs (AMD EPYC), summing to 87 s.", "BoltzTraP2, band interpolation and Boltzmann transport (16 atoms, 6 bands, 8,672 irreducible k-points): 6.2 min on 32 vCPUs (AMD EPYC).", "Together these used 15 vCPU-hours."]}}